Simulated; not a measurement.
{"material": "amorphous SiO₂/largely crystalline HfO₂ with an oxide layer of 75% P and 25% Ga", "family": "dipole layers between amorphous silica and largely crystalline hafnia", "design": {"dopant": "P", "codopant": "Ga", "share": 25}, "added_cations_1e14_per_cm2": {"Ga": 1.81, "P": 5.44}, "method": "Learned potentials made this structure. NEP89 quenched the two films, and PET-MAD relaxed them, and then, with every mass set to 25 u, melted the middle of the stack at 5000 K, held it at 3200 K for 4.5 ps, cooled it to 1400 K in 9 ps and then to 100 K, and relaxed it. r²SCAN at 500 eV (PAW, Γ point, dipole correction) then relaxed it for up to 12 steps, towards 0.12 eV/Å. Atoms tagged 0 stayed where the potentials put them, and those tagged 2 moved as one body. The undoped stacks' and crystalline oxides' values were calculated beforehand in the DFT code, with the same PAW files. A threshold shift is the vacuum step of a blank, which is the same stack with a layer of HfO₂, less this stack's. In trials with P alone, no chain of bonds joined the silica to the hafnia in 3 of 16 cells. The shift of such a cell is that of two separate faces with the oxide between them, and not of a bonded gate stack.", "check_against_measurements": "This method missed its check: for six elements, differences between mean shifts were 0.32 V off, where 0.25 was allowed and predicting no change gives 0.44. That supports a large change's direction, and not its size. The other quantities are unchecked. No measured shift was compared for Ga. No measured shift was compared for P.", "limits": "There is no silicon channel, gate metal or fixed charge, and the layer was put at the interface by hand. The potentials have no explicit long-range electrostatics. PET-MAD's energies favour large dipoles more than r²SCAN's do, so it probably exaggerates differences between layers. The slab's free faces can set its gap. The melt's height is fixed by an assumed volume for each oxide, which the added thickness mostly repeats.", "note": "This is one small glass. Its step scatters from glass to glass by 0.6 to 1.2 V, depending on the layer, so only the mean of many is a prediction. A state's shares are as the DFT code divides it among the atoms, and another division would give other shares.", "zero_of_the_shifts": "The blank only adds HfO₂ to HfO₂, which should shift nothing, yet its vacuum step lies 0.26 ± 0.05 V from that of the stack with no layer, for an unknown cause. So the zero of these shifts is unsure by about that much, and those from the blank were mostly more negative than the measured ones.", "threshold_shift_of_all_cells_V": {"mean": -0.287, "standard_error": 0.1, "cells": 124, "mean_from_the_stack_with_no_layer": -0.021}, "r2SCAN": {"vacuum_step_hafnia_less_silica_eV": -0.419, "slab_gap_eV": 4.189, "highest_filled_state_shares": {"Si": 0.0, "O": 0.95, "Hf": 0.05, "P": 0.0, "Ga": 0.0}, "lowest_empty_state_shares": {"Si": 0.0, "O": 0.4, "Hf": 0.6, "P": 0.0, "Ga": 0.0}, "threshold_shift_V": -1.0, "largest_force_left_eV_per_angstrom": 0.029, "dopants": {"Ga": {"effective_coordination_number": 4.4, "oxygen_bond_angstrom": 1.885, "share_of_its_oxygens_on_Si": 0.12, "share_of_its_oxygens_on_Hf": 0.38}, "P": {"effective_coordination_number": 3.92, "oxygen_bond_angstrom": 1.536, "share_of_its_oxygens_on_Si": 0.23, "share_of_its_oxygens_on_Hf": 0.5}}, "Si_O_Si_bridges": 45, "oxygens_on_one_Si": 6, "O_O_bonds": 0}, "structure_from_the_learned_potentials": {"cell_angstrom": [10.5, 10.5, 30.0], "elements": "Si O O Si Si Si Si O O Si Si O Si O O O O O O Si O O Si O O O O Si O Si O Si O O O O O O Si O O O Si O Si O Si Si O Si O Si Si O O Si O O O O O O O Si O Si O O O O O O O O O Hf Hf Hf O O O Hf O Hf O Hf O Hf Hf Hf O O O Hf O O Hf Hf O O Hf Hf O O O Hf O O Hf O O Hf O O O O O Hf Hf O O Hf O O Hf O O Hf Hf O O O O O O O O O O O Hf O O O P O Ga P Ga P O O O O P O O O O O P O O O O O O O P O", "tags": "00011000001101010111011001100101111101110100111110001101111001001010101012121222221222212211211211212121112211121121212211221222211121121121112211111111111111111111111111", "positions_angstrom": [[0.76, 0.581, 5.976], [4.452, 4.374, 8.142], [8.65, 3.185, 6.865], [2.85, 3.199, 13.27], [9.596, 5.291, 10.412], [4.683, 7.5, 6.675], [5.706, 1.906, 6.068], [0.191, 9.733, 6.682], [2.17, 0.05, 5.323], [8.631, 1.666, 6.276], [5.974, 8.355, 10.084], [4.544, 7.656, 10.424], [9.533, 9.768, 7.825], [9.74, 5.111, 13.807], [4.379, 6.017, 6.062], [0.045, 4.417, 11.416], [1.183, 1.844, 6.901], [1.884, 0.194, 10.911], [8.311, 5.801, 11.277], [8.932, 1.287, 12.826], [5.341, 3.475, 5.804], [5.642, 9.869, 9.384], [5.098, 4.229, 11.837], [3.704, 10.429, 7.578], [3.813, 7.754, 8.031], [4.568, 0.661, 12.05], [10.356, 6.685, 10.041], [9.352, 4.511, 7.469], [2.787, 3.875, 6.165], [0.537, 5.094, 12.798], [4.206, 8.718, 5.685], [7.125, 6.636, 12.12], [10.263, 10.068, 9.276], [3.118, 2.014, 14.381], [9.794, 0.696, 14.112], [7.393, 0.787, 12.564], [7.197, 1.58, 5.525], [6.789, 8.15, 11.496], [3.274, 4.337, 9.242], [5.868, 5.612, 11.851], [8.646, 0.603, 7.518], [4.06, 4.069, 10.611], [1.56, 3.396, 7.112], [2.054, 3.38, 8.658], [3.277, 7.327, 9.492], [1.61, 4.17, 13.572], [0.772, 7.537, 11.076], [3.205, 1.101, 11.173], [2.039, 8.073, 10.216], [7.62, 7.162, 7.824], [9.89, 1.242, 5.282], [4.726, 0.668, 8.608], [5.906, 1.475, 12.573], [2.557, 2.38, 11.916], [8.622, 8.436, 7.821], [0.287, 10.312, 10.796], [6.89, 7.234, 9.26], [3.888, 1.431, 9.737], [4.18, 4.101, 13.18], [9.582, 4.357, 9.065], [0.354, 4.46, 6.833], [0.074, 8.906, 11.594], [4.675, 0.869, 5.348], [4.265, 4.461, 6.517], [9.858, 0.94, 11.554], [3.661, 10.243, 5.953], [2.683, 5.825, 9.414], [8.454, 5.859, 7.24], [1.052, 6.588, 12.4], [5.608, 1.663, 7.685], [7.462, 4.436, 14.673], [6.298, 7.531, 6.937], [2.627, 4.495, 20.678], [6.57, 1.532, 24.715], [7.491, 9.013, 20.653], [5.132, 1.531, 23.189], [4.057, 1.203, 17.825], [10.387, 5.026, 23.185], [6.244, 10.28, 22.902], [9.015, 5.025, 24.653], [3.718, 6.786, 22.71], [10.382, 1.531, 23.186], [10.134, 1.705, 20.965], [5.129, 8.532, 23.195], [3.716, 10.284, 22.707], [7.717, 10.28, 24.287], [8.976, 3.271, 22.702], [3.167, 6.426, 20.539], [7.72, 6.779, 24.288], [7.72, 3.276, 24.285], [3.985, 10.273, 19.258], [2.22, 8.148, 20.798], [3.759, 8.536, 24.667], [1.456, 2.861, 20.353], [7.799, 1.084, 20.187], [8.97, 6.781, 22.703], [6.052, 10.462, 20.079], [9.251, 10.161, 20.28], [1.318, 8.531, 24.714], [10.233, 4.777, 21.022], [2.467, 6.781, 24.292], [8.532, 3.095, 20.426], [6.253, 3.279, 22.894], [3.37, 2.519, 19.131], [8.713, 9.45, 18.201], [4.731, 3.496, 20.326], [1.004, 3.279, 22.894], [6.576, 5.027, 24.715], [2.934, 9.943, 20.858], [6.04, 0.746, 18.134], [4.553, 6.752, 18.837], [2.469, 3.279, 24.288], [6.106, 8.694, 18.626], [4.908, 8.682, 21.096], [0.996, 6.781, 22.901], [5.102, 1.487, 21.075], [0.994, 10.282, 22.901], [9.541, 6.623, 20.547], [2.465, 10.282, 24.291], [9.011, 8.531, 24.658], [7.644, 8.021, 16.197], [7.052, 9.642, 17.185], [3.76, 1.531, 24.664], [3.725, 3.277, 22.706], [6.238, 7.386, 20.134], [6.245, 6.782, 22.904], [1.323, 5.028, 24.714], [10.381, 8.532, 23.187], [5.136, 5.028, 23.191], [9.979, 7.036, 18.731], [6.668, 3.498, 20.219], [10.125, 8.533, 21.101], [8.966, 10.282, 22.7], [5.018, 5.487, 21.026], [7.722, 6.157, 20.118], [6.571, 8.53, 24.718], [9.09, 3.688, 18.673], [1.981, 6.282, 18.865], [1.318, 1.534, 24.716], [2.157, 1.261, 21.073], [9.621, 7.767, 17.002], [8.819, 2.885, 13.202], [3.764, 5.03, 24.66], [9.01, 1.526, 24.66], [4.448, 1.664, 15.163], [0.825, 2.301, 18.483], [9.711, 4.38, 17.156], [8.851, 3.939, 14.373], [7.308, 6.284, 15.426], [4.711, 5.704, 17.659], [10.304, 1.056, 16.646], [9.545, 3.33, 15.58], [8.933, 5.92, 16.442], [1.155, 7.148, 16.62], [9.547, 0.181, 15.563], [2.171, 0.58, 17.234], [4.428, 0.278, 15.785], [4.905, 4.397, 18.369], [8.069, 0.375, 15.806], [5.63, 1.782, 14.162], [0.841, 0.913, 17.87], [0.443, 10.377, 18.912], [4.546, 2.646, 16.31], [5.769, 6.065, 16.645], [7.351, 6.883, 13.674], [10.142, 9.305, 15.658], [6.045, 2.892, 11.802], [1.059, 4.701, 17.143], [1.806, 6.01, 17.392], [3.316, 5.782, 16.85]]}, "structure_after_r2SCAN": {"cell_angstrom": [10.5, 10.5, 30.0], "elements": "Si O O Si Si Si Si O O Si Si O Si O O O O O O Si O O Si O O O O Si O Si O Si O O O O O O Si O O O Si O Si O Si Si O Si O Si Si O O Si O O O O O O O Si O Si O O O O O O O O O Hf Hf Hf O O O Hf O Hf O Hf O Hf Hf Hf O O O Hf O O Hf Hf O O Hf Hf O O O Hf O O Hf O O Hf O O O O O Hf Hf O O Hf O O Hf O O Hf Hf O O O O O O O O O O O Hf O O O P O Ga P Ga P O O O O P O O O O O P O O O O O O O P O", "tags": "00011000001101010111011001100101111101110100111110001101111001001010101012121222221222212211211211212121112211121121212211221222211121121121112211111111111111111111111111", "positions_angstrom": [[0.76, 0.581, 5.976], [4.452, 4.374, 8.142], [8.65, 3.185, 6.865], [2.814, 3.166, 13.252], [9.581, 5.276, 10.414], [4.683, 7.5, 6.675], [5.706, 1.906, 6.068], [0.191, 9.733, 6.682], [2.17, 0.05, 5.323], [8.631, 1.666, 6.276], [5.963, 8.358, 10.08], [4.526, 7.677, 10.417], [9.533, 9.768, 7.825], [9.665, 5.028, 13.779], [4.379, 6.017, 6.062], [0.029, 4.397, 11.406], [1.183, 1.844, 6.901], [1.862, 0.17, 10.874], [8.271, 5.765, 11.238], [8.862, 1.217, 12.735], [5.341, 3.475, 5.804], [5.644, 9.874, 9.376], [5.056, 4.192, 11.817], [3.704, 10.429, 7.578], [3.813, 7.754, 8.031], [4.515, 0.603, 12.001], [10.337, 6.675, 10.054], [9.352, 4.511, 7.469], [2.787, 3.875, 6.165], [0.489, 5.052, 12.809], [4.206, 8.718, 5.685], [7.075, 6.587, 12.071], [10.267, 10.031, 9.258], [3.078, 1.948, 14.316], [9.664, 0.581, 14.021], [7.331, 0.722, 12.45], [7.197, 1.58, 5.525], [6.772, 8.126, 11.485], [3.263, 4.338, 9.233], [5.82, 5.574, 11.758], [8.646, 0.603, 7.518], [4.004, 4.044, 10.606], [1.56, 3.396, 7.112], [2.054, 3.38, 8.658], [3.262, 7.328, 9.492], [1.57, 4.13, 13.567], [0.75, 7.514, 11.102], [3.169, 1.086, 11.143], [2.022, 8.043, 10.238], [7.62, 7.162, 7.824], [9.89, 1.242, 5.282], [4.726, 0.668, 8.608], [5.856, 1.417, 12.514], [2.523, 2.367, 11.88], [8.622, 8.436, 7.821], [0.273, 10.284, 10.778], [6.871, 7.234, 9.248], [3.864, 1.433, 9.712], [4.144, 4.072, 13.162], [9.582, 4.357, 9.065], [0.354, 4.46, 6.833], [0.059, 8.893, 11.595], [4.675, 0.869, 5.348], [4.265, 4.461, 6.517], [9.82, 0.912, 11.479], [3.661, 10.243, 5.953], [2.678, 5.828, 9.383], [8.454, 5.859, 7.24], [0.999, 6.556, 12.423], [5.608, 1.663, 7.685], [7.331, 4.31, 14.482], [6.298, 7.531, 6.937], [2.405, 4.302, 20.52], [6.364, 1.276, 24.561], [7.297, 8.753, 20.505], [4.926, 1.275, 23.036], [3.846, 0.959, 17.704], [10.182, 4.77, 23.031], [6.038, 10.024, 22.749], [8.809, 4.769, 24.5], [3.512, 6.53, 22.556], [10.176, 1.274, 23.033], [9.916, 1.458, 20.818], [4.924, 8.276, 23.041], [3.51, 10.028, 22.553], [7.512, 10.023, 24.134], [8.771, 3.015, 22.548], [2.981, 6.227, 20.407], [7.514, 6.522, 24.134], [7.515, 3.02, 24.132], [3.766, 10.018, 19.099], [2.026, 7.943, 20.724], [3.553, 8.28, 24.513], [1.208, 2.665, 20.252], [7.586, 0.826, 20.07], [8.764, 6.525, 22.549], [5.85, 10.208, 19.956], [9.049, 9.914, 20.129], [1.112, 8.275, 24.561], [10.053, 4.511, 20.858], [2.262, 6.525, 24.138], [8.292, 2.834, 20.291], [6.047, 3.023, 22.74], [3.175, 2.274, 18.986], [8.506, 9.295, 18.048], [4.507, 3.261, 20.18], [0.798, 3.022, 22.74], [6.37, 4.771, 24.561], [2.708, 9.748, 20.714], [5.838, 0.537, 18.034], [4.365, 6.571, 18.669], [2.263, 3.022, 24.135], [5.933, 8.486, 18.484], [4.712, 8.404, 20.938], [0.791, 6.524, 22.748], [4.867, 1.216, 20.93], [0.789, 10.026, 22.747], [9.358, 6.371, 20.409], [2.259, 10.026, 24.137], [8.805, 8.275, 24.504], [7.417, 7.835, 16.098], [6.832, 9.481, 17.047], [3.554, 1.275, 24.51], [3.52, 3.021, 22.552], [6.056, 7.137, 19.976], [6.039, 6.526, 22.75], [1.118, 4.772, 24.561], [10.176, 8.275, 23.033], [4.93, 4.772, 23.037], [9.732, 6.841, 18.59], [6.43, 3.223, 20.051], [9.917, 8.29, 20.946], [8.761, 10.025, 22.547], [4.821, 5.25, 20.864], [7.539, 5.894, 20.017], [6.365, 8.274, 24.564], [8.854, 3.438, 18.546], [1.778, 6.178, 18.736], [1.112, 1.278, 24.562], [1.938, 1.066, 20.954], [9.398, 7.587, 16.873], [8.776, 2.818, 13.067], [3.558, 4.774, 24.506], [8.804, 1.269, 24.506], [4.396, 1.541, 15.089], [0.617, 2.084, 18.37], [9.5, 4.191, 17.075], [8.742, 3.841, 14.263], [7.104, 6.103, 15.346], [4.479, 5.508, 17.512], [10.085, 0.862, 16.542], [9.376, 3.184, 15.471], [8.701, 5.724, 16.365], [0.914, 6.951, 16.472], [9.35, 0.004, 15.438], [1.964, 0.402, 17.058], [4.327, 0.121, 15.616], [4.632, 4.209, 18.238], [7.868, 0.191, 15.642], [5.586, 1.7, 14.103], [0.646, 0.709, 17.738], [0.278, 10.142, 18.762], [4.494, 2.463, 16.272], [5.532, 5.817, 16.472], [7.273, 6.778, 13.628], [9.924, 9.118, 15.505], [5.982, 2.844, 11.757], [0.843, 4.523, 17.093], [1.583, 5.847, 17.279], [3.08, 5.618, 16.71]]}, "run_times": ["melt and quench of 2 cells with the learned potential PET-MAD, 64 runs (170 atoms): 2,056 to 5,456 s each on 4 vCPUs (AMD EPYC, Intel Xeon).", "r²SCAN relaxation, 127 runs (170 atoms): 117 to 1,226 s each on 16 vCPUs (AMD EPYC, Intel Xeon).", "HSE06 single point, 4 runs (170 atoms): 515 to 1,251 s each on 16 vCPUs (AMD EPYC, Intel Xeon)."]}